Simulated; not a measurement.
{"formula": "C20H38N2O8", "space_group": "P-1", "property": "spin–orbit splittings at the band edges", "method": {"name": "r²SCAN with spin–orbit coupling", "program": "dft", "known_error": "In our tests on 11 semiconductors with no atom heavier than tellurium, r²SCAN's split-off energies were typically 5% under the measured ones (in Carrier and Wei, arXiv:cond-mat/0403409), while its gaps are usually too narrow, and its spin splittings have had only one test against measurement (Sakano et al., arXiv:1205.3005)."}, "notes": ["The bands, and so the gap, were made self-consistent with spin–orbit coupling, with no atom moved.", "The crystal has an inversion, which with time reversal keeps every level twofold, so no band's spins are split.", "Coordinates of k are in the reciprocal axes of the conventional cell.", "The remaining notes are on the crystal's structure and ground state.", "In a crystal of molecules, the gap in r²SCAN+rVV10 was typically 35 to 45% narrower than by G₀W₀ in our tests."], "structure": {"cell": {"a": 7.259, "b": 7.92, "c": 10.232, "alpha": 99.59, "beta": 105.22, "gamma": 107.6}, "sites": [["C", "2i", 0.0206, 0.1837, 0.1561], ["C", "2i", 0.0593, 0.2716, 0.309], ["C", "2i", 0.1474, 0.3531, 0.908], ["C", "2i", 0.1738, 0.2112, 0.6951], ["C", "2i", 0.2485, 0.4018, 0.0655], ["C", "2i", 0.2516, 0.5793, 0.459], ["C", "2i", 0.3176, 0.1505, 0.6333], ["C", "2i", 0.3398, 0.1528, 0.1555], ["C", "2i", 0.3944, 0.7463, 0.4372], ["C", "2i", 0.4602, 0.7829, 0.8724], ["H", "2i", -0.0101, 0.2531, 0.8746], ["H", "2i", 0.0405, 0.9656, 0.8651], ["H", "2i", 0.0288, 0.0951, 0.6692], ["H", "2i", 0.0771, 0.7893, 0.6622], ["H", "2i", 0.0915, 0.7758, 0.9127], ["H", "2i", 0.1399, 0.4763, 0.8749], ["H", "2i", 0.1375, 0.319, 0.6503], ["H", "2i", 0.1873, 0.2455, 0.3755], ["H", "2i", 0.1709, 0.6236, 0.527], ["H", "2i", 0.1909, 0.4961, 0.1175], ["H", "2i", 0.2301, 0.0568, 0.5274], ["H", "2i", 0.3084, 0.8098, 0.3691], ["H", "2i", 0.3396, 0.5052, 0.5123], ["H", "2i", 0.3551, 0.6554, 0.7927], ["H", "2i", 0.3899, 0.0753, 0.6982], ["H", "2i", 0.4129, 0.4749, 0.0946], ["H", "2i", 0.3947, 0.8888, 0.8638], ["H", "2i", 0.4828, 0.8468, 0.54], ["H", "2i", 0.4787, 0.7571, 0.9755], ["O", "2i", 0.1078, 0.4631, 0.3271], ["O", "2i", 0.2667, 0.2778, 0.843], ["O", "2i", 0.2983, 0.0233, 0.2093], ["O", "2i", 0.4699, 0.306, 0.6247], ["N", "2i", 0.2087, 0.2415, 0.122]], "relaxed_in": "r²SCAN+rVV10", "starting_structure": "a measured one from the Crystallography Open Database"}, "values": {"r²SCAN_gap_without_the_coupling_eV": 5.22, "r²SCAN_gap_with_the_coupling_eV": 5.22, "valence_top_at": "near k = (0.33, 0.21, 0.21)", "conduction_bottom_at": "zone-boundary point k = (0.5, 0, 0)", "valence_spin_splitting_meV": 0, "valence_spin_splitting_coefficient_α_eV_Å": 0, "conduction_spin_splitting_meV": 0, "conduction_spin_splitting_coefficient_α_eV_Å": 0}, "ground_state": {"method": "r²SCAN+rVV10", "program": "dft", "energy_above_hull_meV_per_atom": 183, "magnetic_order": "none"}, "notes_on_the_results": {"notes": ["Without the coupling, neither edge is a threefold level that lies clear of the other bands, so no split-off energy is given.", "The remaining notes are on the crystal's structure and ground state.", "Its volume ends 5% smaller than in the measured structure from which it began. The calculation leaves out thermal and zero-point expansion."]}, "run_times": {"this_property": ["r²SCAN single point, 2 runs (68 atoms): 7 s (24 k-points) and 14 s (100 k-points) on 16 vCPUs (AMD EPYC).", "r²SCAN single point with band energies, 3 runs (68 atoms, 24 k-points): from 12 s (bands at 15 k-points) to 25 s (bands at 107 k-points) on 16 vCPUs, summing to 50 s.", "r²SCAN+SOC single point with band energies (68 atoms, 24 k-points, with a search for the band edges over many further k-points): 24 s on 16 vCPUs (AMD EPYC).", "Together these used 25 vCPU-minutes."]}}